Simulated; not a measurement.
{"subject": "A step of wet etching: the Ge–Ge bond of GeH₂F–GeH₃, attacked in water by HF, with 3 further water molecules", "context": "The cluster is a free molecule that stands for one site of germanium, with no lattice to hold it. The etchant is met in dilute HF. Clusters and etchants are crossed systematically, so this needn't be a workable etch, and one step's rate isn't a film's etch rate.", "cluster_smiles": "[F][GeH2:1][GeH3:2]", "etchant_smiles": "[FH:3]", "numbered_atoms": "1 is the centre, 2 leaves it, and 3 or an atom like it attacks. Protons on N, O, S and halogens are free to move, so the names are of the starting forms.", "total_charge": 0, "method": {"search": "A learned potential (OrbMol-v2), with a correction for the solvent that we fitted to DFT, searched at random for the complexes, intermediates and saddles, with protons passing directly or by way of the other molecules. It kept only paths on which the named etchant breaks the named bond, though a water may bind the centre too, and which leave the cluster's other bonds whole. So an attack by another of the molecules, on another bond or on a capping group may be faster. Most of that search ran on a quicker network that we taught to copy the potential, which then refined the lowest. All structures are closed shells, so no path by way of radicals, or of the solid's own electrons and holes, was searched.", "structures_and_vibrations": "B3LYP-D4 in PySCF, in a C-PCM continuum of water with SMD's radii (but at least 2 Å for metals), then converged the lowest candidates, followed each saddle downhill to both its ends by relaxations in short steps, and gave the vibrations, by differences of its forces. Its basis is def2-SVP on H to F, and def2-TZVP on heavier atoms without the main groups' f functions, with diffuse functions on N, chalcogens and halogens. Every structure, vibration and energy here is from DFT or beyond. ", "energies": "Final energies are single points by PySCF, in the def2-TZVPD basis with density fitting, in SMD's continuum of water at 25 °C, with SMD18's radii for Br and I and at least 2 Å for each metal. Elements past Kr have def2's scalar-relativistic core potentials, and there is no other relativity, no spin–orbit coupling and no counterpoise correction. The second continuum is C-PCM, with 1.2 times the van der Waals radii (1.32 Å for H, and at least 2.4 Å for metals) and no surface tensions. The values in a vacuum are on the same structures. There most ions with two or more negative charges don't bind their last electrons, which only the basis holds in. CCSD(T) is a composite estimate of its basis limit in a vacuum, with ωB97M-V's solvation energy added: Hartree–Fock in quadruple zeta, MP2's correlation extrapolated from triple and quadruple zeta (both by PySCF), and Psi4's DLPNO-CCSD(T) less its local MP2 in triple zeta, with its normal cut-offs, but for a tight one on pairs and looser ones on triples. The bases are jun-cc-pV(n+d)Z for H, B to F and Al to Cl, cc-pwCVnZ for the d block, and aug-cc-pwCVnZ less its highest diffuse shell for the heavier p block, with core potentials from Cu on. The d block's outer cores and the heavier p block's d shells are correlated, and other cores are frozen. On 14 small reactions of ours, the local approximation was 0.014 eV (0.6% of their mean size) from canonical CCSD(T) on average, and at most 0.04 eV (3%), and bound every complex a little too weakly.", "charges_and_bond_orders": "Charges, Wiberg's bond orders (both in intrinsic atomic orbitals) and frontier levels are ωB97M-V's in SMD. Atoms are numbered by their lines in that point's own structure, and angles are in degrees.", "free_energies": "A free energy adds to each method's energy the zero-point and thermal terms of a rigid rotor and harmonic oscillator, with Grimme's free-rotor entropy for soft modes, at 1 mol/L. Each state is the lowest arrangement that was found for it, with no symmetry number or entropy of conformers, so values are for one bond. Changes of conformer and of hydrogen bonds, the moves of protons away from an intermediate's centre or within the reactants' and products' complexes, and a metal's uptake of water are all taken to be fast.", "barriers_and_rates": "The barrier is the largest rise in free energy along the path, from the separate reactants, their complex, or any intermediate that is reached before that rise's top. B3LYP-D4, with estimated thermal terms, judges which minima off the path are so reached. But where such a minimum seemed deep enough to raise the barrier, and its way in lay within about 30 kJ/mol of that top, ωB97M-V at 25 °C settles it for all methods. Every method's barrier is along the path that is lowest by ωB97M-V, which needn't be its own lowest. Rates are Eyring's, with no tunnelling or recrossing. The continuum is that of pure water at 25 °C at every temperature, which is a rough stand-in for a hot or concentrated bath, and its own entropy is counted in the energy. Bringing molecules together costs a gas's entropy here, so a barrier from the separate reactants probably grows too fast with temperature, by roughly 15 kJ/mol in 100 K, and these rates give no reliable activation energy."}, "known_errors": "These calculations missed their check against measurements, in every method. On 31 measured rates of molecules in water, ωB97M-V's barriers are 13 kJ/mol (17%) off on average, which is over a hundredfold in rate. It orders 49 of 53 clearly different pairs of molecules' rates rightly, but its differences are about as far off as the measured ones are large. Against 19 etch rates of Si, Ge and their compounds, each taken as one site's barrier, it's 27 kJ/mol (30%) off, and orders only 16 of 21 clear pairs rightly, so it doesn't predict selectivities. Its 22 activation energies are 30 kJ/mol (51%) too low on average. No molecule tested an oxidation, fluoride's attack on Si, or any bond of Si or Ge but Si–O, and nothing tested HfO₂, ZrO₂, a low-k film or any III–V compound but AlN. For bonds of Ge, ωB97M-V rightly makes SiGe slower than Si in TMAH, but with a barrier 40 kJ/mol (46%) too high. That of Ge in H₂O₂ is 57 (83%) too high, which wrongly makes it slower than Si there, though it really etches far faster. In our own tests, three new searches in place of the one, with an earlier and less thorough way of following them up, moved 102 barriers by 4 kJ/mol (6%) on average, 13 of them by over 10, and by at most 26. Converging and vibrating the structures again in a triple-zeta basis on every atom moved 21 smaller cases' barriers by 1.2 kJ/mol (1.4%) on average, and by at most 4. The forces leave out the grid's response. Adding it, on a finer grid, moved 34 structures' free energies by 0.3 kJ/mol on average (0.4% of a typical barrier), and by at most 3.", "separate_reactants": {"about": "The zero of every level is the cluster alone at 1 mol/L, and the etchant together with its waters at 1 mol/L, each in the continuum.", "cluster": {"centre": "Ge2", "centre's_charge": 0.77, "centre's_neighbours": [{"atoms": "Ge2–Ge3", "group": "GeH₃, which leaves", "length_ang": 2.436, "bond_order": 0.97, "charge": 0.28}, {"atoms": "Ge2–F1", "group": "F", "length_ang": 1.819, "bond_order": 0.58, "charge": -0.62, "hydrogen_bonds_accepted": 0, "angle_from_the_leaving_atom": 106}, {"atoms": "Ge2–H4", "group": "H", "length_ang": 1.54, "bond_order": 0.94, "charge": -0.1, "angle_from_the_leaving_atom": 116}, {"atoms": "Ge2–H5", "group": "H", "length_ang": 1.54, "bond_order": 0.94, "charge": -0.1, "angle_from_the_leaving_atom": 116}], "highest_filled_eV": -9.987, "lowest_empty_eV": 1.102}, "etchant_with_its_waters": {"molecules": "HF + 3 H₂O", "highest_filled_eV": -11.694}}, "mechanism": "associative: the centre takes a new group, and the bond breaks afterwards", "lowest_path_found": [{"point": "the reactants' complex", "molecules": "Ge₂H₅F + HF + 3 H₂O", "free_energy_at_25_C_kJ_per_mol": {"ωB97M-V": 26.3, "PBE0-D3(BJ)": 23.9, "r²SCAN-D4": 24.1, "LC-ωPBE-D3(BJ)": 26.6, "ωB97M-V in C-PCM": 34.2}, "energy_without_thermal_terms_by_ωB97M-V_kJ_per_mol": -24.0, "centre": "Ge2", "centre's_charge": 0.76, "centre's_neighbours": [{"atoms": "Ge2–Ge3", "group": "GeH₃, which leaves", "length_ang": 2.437, "bond_order": 0.97, "charge": 0.28}, {"atoms": "Ge2–F1", "group": "F", "length_ang": 1.836, "bond_order": 0.56, "charge": -0.58, "hydrogen_bonds_accepted": 1, "angle_from_the_leaving_atom": 106}, {"atoms": "Ge2–H8", "group": "H", "length_ang": 1.538, "bond_order": 0.95, "charge": -0.09, "angle_from_the_leaving_atom": 117}, {"atoms": "Ge2–H9", "group": "H", "length_ang": 1.538, "bond_order": 0.94, "charge": -0.09, "angle_from_the_leaving_atom": 117}]}, {"point": "saddle 1", "what": "Between the two ends of its descents, Ge2–F4 forms, H15 moves from O5 to O7 and H18 moves from F4 to O5.", "unstable_mode_per_cm": "501i", "that_mode_mostly_changes": ["O5–H15", "O7–H15"], "free_energy_at_25_C_kJ_per_mol": {"ωB97M-V": 42.4, "PBE0-D3(BJ)": 42.3, "r²SCAN-D4": 32.0, "LC-ωPBE-D3(BJ)": 40.7, "ωB97M-V in C-PCM": 49.6}, "energy_without_thermal_terms_by_ωB97M-V_kJ_per_mol": -11.2, "note": "By ωB97M-V, with the thermal terms, it lies under a neighbouring minimum, and so is no barrier from that side.", "centre": "Ge2", "centre's_charge": 0.74, "centre's_neighbours": [{"atoms": "Ge2–Ge3", "group": "GeH₃, which leaves", "length_ang": 2.434, "bond_order": 0.97, "charge": 0.25}, {"atoms": "Ge2–F1", "group": "F", "length_ang": 1.987, "bond_order": 0.37, "charge": -0.67, "hydrogen_bonds_accepted": 1, "angle_from_the_leaving_atom": 93}, {"atoms": "Ge2–F4", "group": "F", "length_ang": 2.068, "bond_order": 0.31, "charge": -0.66, "hydrogen_bonds_accepted": 1, "angle_from_the_leaving_atom": 88}, {"atoms": "Ge2–H8", "group": "H", "length_ang": 1.536, "bond_order": 0.94, "charge": -0.1, "angle_from_the_leaving_atom": 119}, {"atoms": "Ge2–H9", "group": "H", "length_ang": 1.533, "bond_order": 0.93, "charge": -0.11, "angle_from_the_leaving_atom": 124}], "other_changing_bonds": [{"atoms": "F4–H18", "length_ang": 1.51, "bond_order": 0.16}, {"atoms": "O5–H15", "length_ang": 1.249, "bond_order": 0.38}, {"atoms": "O7–H15", "length_ang": 1.175, "bond_order": 0.45}]}, {"point": "intermediate 1", "what": "an adduct", "molecules": "Ge₂H₅F₂⁻ + H₃O⁺ + 2 H₂O", "free_energy_at_25_C_kJ_per_mol": {"ωB97M-V": 46.3, "PBE0-D3(BJ)": 47.2, "r²SCAN-D4": 37.5, "LC-ωPBE-D3(BJ)": 45.4, "ωB97M-V in C-PCM": 54.8}, "energy_without_thermal_terms_by_ωB97M-V_kJ_per_mol": -12.6, "centre": "Ge2", "centre's_charge": 0.74, "centre's_neighbours": [{"atoms": "Ge2–Ge3", "group": "GeH₃, which leaves", "length_ang": 2.435, "bond_order": 0.97, "charge": 0.25}, {"atoms": "Ge2–F1", "group": "F", "length_ang": 2.027, "bond_order": 0.34, "charge": -0.67, "hydrogen_bonds_accepted": 1, "angle_from_the_leaving_atom": 89}, {"atoms": "Ge2–F4", "group": "F", "length_ang": 2.014, "bond_order": 0.35, "charge": -0.67, "hydrogen_bonds_accepted": 1, "angle_from_the_leaving_atom": 92}, {"atoms": "Ge2–H8", "group": "H", "length_ang": 1.536, "bond_order": 0.94, "charge": -0.1, "angle_from_the_leaving_atom": 119}, {"atoms": "Ge2–H9", "group": "H", "length_ang": 1.534, "bond_order": 0.93, "charge": -0.11, "angle_from_the_leaving_atom": 124}]}, {"point": "saddle 2", "what": "Between the two ends of its descents, Ge2–Ge3 breaks and H13 moves from O6 to Ge3.", "unstable_mode_per_cm": "746i", "that_mode_mostly_changes": ["O6–H13", "Ge3–H13"], "free_energy_at_25_C_kJ_per_mol": {"ωB97M-V": 138.1, "PBE0-D3(BJ)": 139.2, "r²SCAN-D4": 129.3, "LC-ωPBE-D3(BJ)": 148.8, "ωB97M-V in C-PCM": 144.9}, "energy_without_thermal_terms_by_ωB97M-V_kJ_per_mol": 107.6, "centre": "Ge2", "centre's_charge": 1.31, "centre's_neighbours": [{"atoms": "Ge2–Ge3", "group": "GeH₃, which leaves", "length_ang": 3.726, "bond_order": 0.04, "charge": -0.21}, {"atoms": "Ge2–F1", "group": "F", "length_ang": 1.781, "bond_order": 0.63, "charge": -0.59, "hydrogen_bonds_accepted": 0, "angle_from_the_leaving_atom": 167}, {"atoms": "Ge2–F4", "group": "F", "length_ang": 1.79, "bond_order": 0.6, "charge": -0.57, "hydrogen_bonds_accepted": 1, "angle_from_the_leaving_atom": 84}, {"atoms": "Ge2–H8", "group": "H", "length_ang": 1.518, "bond_order": 0.92, "charge": -0.07, "angle_from_the_leaving_atom": 84}, {"atoms": "Ge2–H9", "group": "H", "length_ang": 1.519, "bond_order": 0.92, "charge": -0.07, "angle_from_the_leaving_atom": 60}], "other_changing_bonds": [{"atoms": "Ge3–H13", "length_ang": 1.95, "bond_order": 0.44}, {"atoms": "O6–H13", "length_ang": 1.164, "bond_order": 0.47}]}, {"point": "the products' complex", "molecules": "GeH₄OF₂ + GeH₄ + 2 H₂O", "free_energy_at_25_C_kJ_per_mol": {"ωB97M-V": 10.3, "PBE0-D3(BJ)": 27.3, "r²SCAN-D4": 14.6, "LC-ωPBE-D3(BJ)": 17.3, "ωB97M-V in C-PCM": 13.6}, "energy_without_thermal_terms_by_ωB97M-V_kJ_per_mol": -35.6, "centre": "Ge2", "centre's_charge": 1.27, "centre's_neighbours": [{"atoms": "Ge2–Ge3", "group": "GeH₄, which leaves", "length_ang": 4.619, "bond_order": 0, "charge": 0.39}, {"atoms": "Ge2–F1", "group": "F", "length_ang": 1.844, "bond_order": 0.52, "charge": -0.65, "hydrogen_bonds_accepted": 0}, {"atoms": "Ge2–F4", "group": "F", "length_ang": 1.803, "bond_order": 0.57, "charge": -0.57, "hydrogen_bonds_accepted": 1}, {"atoms": "Ge2–O7", "group": "OH₂", "length_ang": 2.21, "bond_order": 0.3, "charge": -0.72, "hydrogen_bonds_accepted": 0}, {"atoms": "Ge2–H8", "group": "H", "length_ang": 1.52, "bond_order": 0.91, "charge": -0.1}, {"atoms": "Ge2–H9", "group": "H", "length_ang": 1.52, "bond_order": 0.91, "charge": -0.1}], "imaginary_modes_counted_as_real_per_cm": ["36i"]}], "barrier": {"at_25_C_kJ_per_mol": {"ωB97M-V": 138.1, "PBE0-D3(BJ)": 139.2, "r²SCAN-D4": 129.3, "LC-ωPBE-D3(BJ)": 148.8, "ωB97M-V in C-PCM": 144.9}, "range_over_the_methods_kJ_per_mol": 19.5, "that_range_as_percent_of_ωB97M-V's_barrier": 14, "by_ωB97M-V_it_runs": "from the separate reactants to saddle 2", "its_parts_by_ωB97M-V_kJ_per_mol": {"energy_in_a_vacuum": 129.5, "the_continuum": -21.9, "zero_point_energy": -11.7, "thermal_enthalpy": 5.5, "minus_T_times_entropy": 36.7}, "the_same_rise_by_the_structures'_B3LYP-D4_kJ_per_mol": 150.4}, "rates": [{"celsius": 25, "barrier_by_ωB97M-V_kJ_per_mol": 138.1, "log10_of_the_rate_per_second_with_1_mol_per_L_of_etchant": {"ωB97M-V": -11.4, "PBE0-D3(BJ)": -11.6, "r²SCAN-D4": -9.9, "LC-ωPBE-D3(BJ)": -13.3, "ωB97M-V in C-PCM": -12.6}, "log10_of_the_dilute_rate_constant_from_the_separate_reactants_by_ωB97M-V_L_per_mol_s": -11.4}, {"celsius": 80, "barrier_by_ωB97M-V_kJ_per_mol": 146.2, "log10_of_the_rate_per_second_with_1_mol_per_L_of_etchant": {"ωB97M-V": -8.8, "PBE0-D3(BJ)": -8.9, "r²SCAN-D4": -7.5, "LC-ωPBE-D3(BJ)": -10.3, "ωB97M-V in C-PCM": -9.8}}], "other_minima": [{"point": "intermediate 2", "what": "an adduct", "molecules": "Ge₂H₇OF + HF + 2 H₂O", "free_energy_at_25_C_kJ_per_mol": {"ωB97M-V": 27.5, "PBE0-D3(BJ)": 31.6, "r²SCAN-D4": 27.9, "LC-ωPBE-D3(BJ)": 29.5, "ωB97M-V in C-PCM": 30.1}, "energy_without_thermal_terms_by_ωB97M-V_kJ_per_mol": -27.1, "centre": "Ge2", "centre's_charge": 0.71, "centre's_neighbours": [{"atoms": "Ge2–Ge3", "group": "GeH₃, which leaves", "length_ang": 2.435, "bond_order": 0.97, "charge": 0.27}, {"atoms": "Ge2–F1", "group": "F", "length_ang": 1.889, "bond_order": 0.48, "charge": -0.62, "hydrogen_bonds_accepted": 1, "angle_from_the_leaving_atom": 98}, {"atoms": "Ge2–O5", "group": "OH₂", "length_ang": 2.524, "bond_order": 0.17, "charge": -0.75, "hydrogen_bonds_accepted": 0, "angle_from_the_leaving_atom": 86}, {"atoms": "Ge2–H8", "group": "H", "length_ang": 1.534, "bond_order": 0.94, "charge": -0.08, "angle_from_the_leaving_atom": 119}, {"atoms": "Ge2–H9", "group": "H", "length_ang": 1.531, "bond_order": 0.94, "charge": -0.09, "angle_from_the_leaving_atom": 121}]}], "net_reaction": {"about": "That bond's reaction with the neutral reagent, between separate molecules in the continuum with no explicit water, each at 1 mol/L but for water, which is pure. Against eight measured equilibria, ωB97M-V's net reactions are 28 kJ/mol (109%) too favourable for the four in which HF replaces a borate's OH, and 6 (47%) off on average for the rest. Against the NBS tables (Wagman et al., J. Phys. Chem. Ref. Data 11, Suppl. 2, 1982), ωB97M-V in SMD hydrates a lone HF 14 kJ/mol (43%) too weakly, and a water 4 kJ/mol (16%) too strongly, which by itself makes the side with HF too high.", "smiles": "F + [F][GeH2][GeH3] >> [F][GeH2][F] + [GeH4]", "free_energy_at_25_C_kJ_per_mol": {"ωB97M-V": -40.3, "PBE0-D3(BJ)": -27.5, "r²SCAN-D4": -40.9, "LC-ωPBE-D3(BJ)": -36.9, "CCSD(T)": -32.7, "ωB97M-V in C-PCM": -37.0}, "energy_without_thermal_terms_by_ωB97M-V_kJ_per_mol": -33.7}, "other_saddles_or_held_points": {"about": "These are the structures' own B3LYP-D4 energies, with no thermal terms, above the reactants' complex. None is on the paths above.", "list": [{"between": ["the reactants' complex", "intermediate 2"], "is_a_saddle": false, "energy_kJ_per_mol": 8.5, "changing_bonds_ang": ["Ge–O 3.46"]}, {"between": ["the reactants' complex", "an intermediate with the bond broken and a new group on the centre"], "is_a_saddle": true, "energy_kJ_per_mol": 140.1, "changing_bonds_ang": ["Ge–Ge 3.33", "O–H 1.03", "O–H 1.53"]}, {"between": ["the products' complex", "an intermediate with the bond broken and a new group on the centre"], "is_a_saddle": true, "energy_kJ_per_mol": 143.5, "changing_bonds_ang": ["Ge–H 2.24", "O–H 1.22", "O–H 1.03", "O–H 1.21"]}, {"between": ["intermediate 1", "an intermediate with the bond broken and a new group on the centre"], "is_a_saddle": false, "energy_kJ_per_mol": 143.9, "changing_bonds_ang": ["Ge–Ge 4.00"]}, {"between": ["the reactants' complex", "the products' complex"], "is_a_saddle": true, "energy_kJ_per_mol": 149.1, "changing_bonds_ang": ["Ge–Ge 3.54", "Ge–H 2.11", "O–H 1.08", "O–H 1.06", "O–H 1.44"]}]}, "starts_in_the_search": 8913, "series": ["Ge–GeH₃, with H or F on the centre, in which what changes is the number of F groups on the centre", "GeH₂F–GeH₃ with each etchant"], "structures_ang": {"the separate cluster": ["F -2.134 0.991 0.185", "Ge -0.422 1.012 -0.432", "Ge 0.600 -1.042 0.387", "H 0.129 2.326 0.151", "H -0.617 1.112 -1.956", "H 2.052 -1.108 -0.118", "H -0.192 -2.250 -0.141", "H 0.583 -1.040 1.926"], "the reactants' complex": ["F -0.446 2.550 0.962", "Ge -1.334 2.577 -0.645", "Ge -0.542 0.627 -1.874", "F -1.054 -1.486 2.003", "O 2.276 -0.957 0.263", "O 0.592 0.255 1.983", "O 0.472 -3.050 0.289", "H -0.926 3.953 -1.198", "H -2.802 2.557 -0.189", "H 0.984 0.720 -2.038", "H -0.923 -0.651 -1.112", "H -1.216 0.638 -3.257", "H -0.368 -0.704 2.005", "H 1.689 -1.746 0.163", "H 2.258 -0.521 -0.604", "H 0.235 1.089 1.607", "H 1.270 -0.081 1.334", "H 0.012 -3.173 -0.555", "H -0.178 -2.595 0.864"], "saddle 1": ["F -0.276 -1.941 1.871", "Ge -0.349 -1.722 -0.102", "Ge -2.038 0.025 0.041", "F -0.257 -1.358 -2.135", "O 0.950 0.860 -2.134", "O 0.755 0.476 2.301", "O 1.695 1.478 0.084", "H -0.793 -3.171 -0.349", "H 1.163 -1.464 -0.098", "H -1.431 1.410 -0.253", "H -2.683 0.063 1.442", "H -3.145 -0.241 -1.002", "H 0.042 1.038 2.643", "H 0.325 1.539 -2.439", "H 1.297 1.135 -0.967", "H 2.649 1.299 0.132", "H 0.366 -0.434 2.251", "H 0.456 -0.027 -2.184", "H 1.272 1.033 0.897"], "intermediate 1": ["F -0.463 -1.924 1.703", "Ge -0.330 -1.708 -0.308", "Ge -2.036 0.026 -0.200", "F -0.036 -1.372 -2.272", "O 0.940 1.036 -2.000", "O 0.753 0.279 2.368", "O 1.662 1.487 0.368", "H -0.755 -3.164 -0.552", "H 1.170 -1.455 -0.107", "H -2.578 0.363 -1.605", "H -1.478 1.319 0.425", "H -3.212 -0.456 0.675", "H 0.112 0.853 2.816", "H 0.241 1.658 -2.255", "H 1.308 1.239 -0.593", "H 2.623 1.334 0.379", "H 0.269 -0.576 2.186", "H 0.574 0.128 -2.190", "H 1.234 0.934 1.162"], "saddle 2": ["F -2.270 1.368 -3.727", "Ge -1.455 0.438 -2.446", "Ge 0.319 -2.109 -0.383", "F 0.124 1.281 -2.449", "O 0.637 0.015 3.611", "O -0.397 0.465 1.211", "O 0.870 2.425 -0.013", "H -2.151 0.789 -1.143", "H -1.217 -0.953 -3.009", "H 1.121 -3.144 0.503", "H -0.784 -3.084 -0.956", "H 1.278 -2.072 -1.637", "H -0.162 -0.476 0.568", "H 1.392 -0.592 3.557", "H 0.007 -0.428 4.202", "H -0.003 0.295 2.121", "H 0.114 1.230 0.794", "H 0.750 2.142 -0.941", "H 1.828 2.408 0.136"], "the products' complex": ["F -3.489 0.051 -1.555", "Ge -2.120 -0.796 -0.655", "Ge 0.439 1.744 2.232", "F -1.117 0.701 -0.701", "O 1.840 -1.660 -1.021", "O 1.403 0.920 -1.823", "O -0.402 -1.693 0.408", "H -2.834 -0.969 0.675", "H -1.746 -1.783 -1.749", "H -0.113 0.362 2.628", "H 1.116 2.381 3.460", "H -0.717 2.641 1.761", "H 1.921 1.518 -1.263", "H 1.471 1.583 1.104", "H 1.779 -0.742 -1.390", "H 1.802 -2.249 -1.790", "H 0.503 0.942 -1.438", "H 0.450 -1.715 -0.122", "H -0.187 -1.237 1.239"], "intermediate 2": ["F -2.623 0.105 -0.408", "Ge -1.277 0.592 0.825", "Ge 0.204 1.760 -0.715", "F 1.977 -1.146 1.423", "O 0.532 0.923 2.553", "O 1.322 -1.677 -0.849", "O -1.264 -1.958 -1.592", "H -2.132 1.421 1.792", "H -0.974 -0.832 1.299", "H 1.679 1.541 -0.339", "H -0.048 1.239 -2.142", "H -0.109 3.268 -0.666", "H 1.664 -1.350 0.475", "H 1.174 0.256 2.231", "H 0.995 1.773 2.484", "H 0.353 -1.735 -1.081", "H 1.696 -1.019 -1.455", "H -1.851 -1.237 -1.276", "H -1.319 -1.923 -2.559"]}, "run_times": ["search by a learned potential (OrbMol-v2) plus a model of solvation, 2 runs (11 to 19 atoms): 238 to 735 s each on 16 vCPUs (AMD EPYC, Intel Xeon).", "convergence of saddles, with the descents to their ends, by B3LYP-D4 in C-PCM water, in PySCF, 7 runs (19 atoms): 211 to 864 s each on 8 vCPUs (AMD EPYC, Intel Xeon).", "relaxation of the lowest candidates by B3LYP-D4 in C-PCM water, in PySCF, 4 runs (19 atoms): 184 to 308 s each on 8 vCPUs (AMD EPYC, Intel Xeon).", "vibrations by B3LYP-D4 in C-PCM water, in PySCF, 6 runs (19 atoms): 280 to 428 s each on 16 vCPUs (AMD EPYC, Intel Xeon).", "def2-TZVPD single points in PySCF, in four functionals in SMD water, and in ωB97M-V also in C-PCM and a vacuum, 14 runs (2 to 19 atoms): 11 to 450 s each on 4 vCPUs (AMD EPYC, Intel Xeon).", "search by a learned potential (OrbMol-v2) plus a model of solvation, 4 runs (2 to 8 atoms): 11 to 151 s each on 4 vCPUs (AMD EPYC).", "relaxation of the lowest candidates by B3LYP-D4 in C-PCM water, in PySCF, 5 runs (2 to 11 atoms): 12 to 117 s each on 4 vCPUs (AMD EPYC).", "vibrations by B3LYP-D4 in C-PCM water, in PySCF, 5 runs (2 to 11 atoms): 7 to 113 s each on 4 vCPUs (AMD EPYC)."]}